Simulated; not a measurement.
{"formula": "CsPbCl3", "space_group": "Pm-3m", "property": "the elastic constants, and the bulk, shear and Young's moduli", "method": {"name": "small strains, starting from the crystal as relaxed in LDA", "program": "our DFT code", "run_in": "LDA", "as_run": ["Our DFT code strained the relaxed crystal, in LDA."], "in_general": "The cell is strained slightly along each independent direction, its atoms are relaxed, and the elastic constants are read from the stresses, in the ground state's own method and magnetic order. The moduli are Hill's means for a dense polycrystal at 0 K. They say how a perfect crystal gives at first, and nothing of when it yields or breaks. Our DFT code, VASP or ABINIT gives the forces and stresses, and our own scripts fit the constants to them. Outside our DFT code they also relax the atoms, and they correct VASP's stress for its cutoff."}, "notes": ["Our DFT code strained the relaxed crystal, in LDA."], "caution": "Some of these results are doubtful; see the notes after them.", "structure": {"cell": {"a": 5.522}, "sites": [["Cs", "1a", 0, 0, 0], ["Pb", "1b", 0.5, 0.5, 0.5], ["Cl", "3c", 0, 0.5, 0.5]], "relaxed_in": "LDA", "starting_structure": "a calculated one from the Materials Project"}, "values": {"bulk_modulus_in_GPa": 29, "shear_modulus_in_GPa": 11, "Young's_modulus_in_GPa": 29}, "notes_on_the_results": {"notes": ["Elastic constants in GPa (atoms relaxed under strains of about 1%): C₁₁ = 70.8, C₁₂ = 8.8, C₄₄ = 4.2.", "A polycrystal, by Hill's mean: bulk modulus 29.5 GPa, shear modulus 10.7 GPa, Young's modulus 28.6 GPa, Poisson's ratio 0.34. The crystal is so anisotropic that the mean is only a rough guide, since Reuss's and Voigt's bounds put the shear modulus between 6.5 and 14.9 GPa."]}, "run_times": {"this_calculation": ["Our DFT code, LDA relaxation in a fixed cell for the elastic constants, 2 runs (5 atoms, 108 k-points, 1 step): 2 to 3 s each on 4 vCPUs (AMD EPYC)."]}}